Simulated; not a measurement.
{"formula": "FeAuAl2", "space_group": "P4/mmm", "property": "orbital make-up of the electronic states", "method": {"name": "r²SCAN, with Löwdin's projections of the states", "program": "our DFT code", "known_error": "In our tests on 61 crystals, our DFT code and VASP agreed within 0.05 eV on a centre and 1 point on a share nine times in ten, but another choice of orbitals often changes a share by 10 to 60% of itself, and typically moves a centre by 0.1 eV, or by 0.3 for an early metal's d and 0.7 for a metal's p."}, "notes": ["Our DFT code projects the states on free atoms' orbitals, made orthogonal by Löwdin's method, and our own script averages over energy, so counts and shares are approximate.", "A shell's centre is the mean energy of the middle 80% of its filled states, over all its element's atoms, and its marks are the means around their 10% and 90% points. Its count includes its share of the bonds, so a formally empty shell has one too.", "Energies are from the Fermi level, and states are counted down to −12 eV, or −17 for Al 3p. A shell may have gaps between its marks, so its centre is a mean and needn't be a level. Weight in a distant band can pull a mark far out, and the centre too.", "Densities of states are of both spins, and are converged to about 5%, except beside narrow peaks and in dips. Those at the Fermi level are averaged over about 0.1 eV, so beside a steep edge they take in its tail.", "The rest of the states lies in shells that aren't named, such as most elements' outer s, or in no orbital, as between the atoms. Most metals' empty p shells aren't projected on, so their neighbours' counts and shares take in part of that weight.", "These states are calculated without spin–orbit coupling, which would split Au 5d.", "The remaining notes are on the crystal's structure and ground state.", "r²SCAN puts the magnetic metals Cr, Fe and Co too low in energy beside many of their compounds, so one that has been made can seem unstable, most of all where that element is among its competing phases.", "r²SCAN can give a metal moments that are too large, or that the real one lacks, and can choose the wrong order."], "values": {"filled_shells": {"Fe 3d": {"electrons_per_atom": 7.1, "centre_eV": -2.0, "lower_mark_eV": -4.0, "upper_mark_eV": -0.9}, "Au 5d": {"electrons_per_atom": 9.6, "centre_eV": -6.13, "lower_mark_eV": -7.8, "upper_mark_eV": -4.0}, "Al 3p": {"electrons_per_atom": 2.4, "centre_eV": -4.7, "lower_mark_eV": -8.9, "upper_mark_eV": -1.3}}, "states_at_the_fermi_level_per_eV_per_atom": 0.24, "mean_states_per_eV_per_atom_in_ranges_from_the_fermi_level": {"−1.5 to 0 eV": 0.62, "−0.3 to 0 eV": 0.24, "0 to 0.3 eV": 0.25, "0 to 1.5 eV": 0.39}, "shares_at_the_fermi_level_percent": {"Fe 3d": 39, "Al 3p": 29, "Au 5d": 7, "the rest": 24}, "states_at_the_fermi_level_per_eV_per_atom_of_its_element": {"Fe 3d": 0.38, "Au 5d": 0.067, "Al 3p": 0.14}}, "structure": {"cell": {"a": 3.022, "c": 6.088}, "sites": [["Fe", "1a", 0, 0, 0], ["Au", "1b", 0, 0, 0.5], ["Al", "2h", 0.5, 0.5, 0.2173]], "relaxed_in": "r²SCAN", "starting_structure": "a calculated one from the Alexandria database"}, "ground_state": {"method": "r²SCAN", "program": "our DFT code", "energy_above_hull_meV_per_atom": 76, "magnetic_order": "antiferromagnetic"}, "notes_on_the_results": {"notes": ["Within 1.5 eV of the Fermi level the density of states, per eV and atom and averaged over about 0.1 eV, is highest (1.10) at −1.10 eV. Within 1.5 eV of the Fermi level it is lowest (0.23) at +0.05 eV."]}, "run_times": {"this_property": ["Our DFT code, r²SCAN single point with density of states (8 atoms, 384 k-points, 2,475-point k-mesh for the density of states, spin-polarised): 15 s on 16 vCPUs (AMD EPYC)."]}}